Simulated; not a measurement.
{"formula": "Na2MnNpCl8", "space_group": "P2/m", "property": "relaxed structure and formation energy", "method": {"name": "r²SCAN+U+rVV10 (U = 1.7 eV on Mn)", "program": "dft", "known_error": "On oxides and halides with a U in our tests, it missed measured formation enthalpies by 0.03 eV per atom and volumes by 2% on average."}, "notes": ["A learned potential took the relaxation's first steps, and DFT finished it. No distortion of lower symmetry was looked for, except any that an order of spins or orbitals brings, so the crystal may be unstable against one.", "The values with spin–orbit coupling rest on a further run, with no atom moved and the spins started along c. All the others leave it out. With Pa to Cm we haven't tested the coupling's effect on the formation energy against measurement, and it can differ much between functionals and between programs.", "The hull is built from a list of measured and predicted phases of these elements, in the same method. Most of those were relaxed by a learned potential and then loosely by DFT, which in a few left the potential's cell as it was.", "The energies of the metals with a U, and of O₂, F₂ and Cl₂, each have a shift that is fitted to measured formation enthalpies.", "A label such as Cl1 counts that element's sites, in the structure's order.", "The formation energy is relative to bcc Na, Mn's fitted energy, α-Np and Cl₂'s fitted energy.", "Our list of phases has no other structure of this formula, so none was compared.", "A partly filled 5f shell has several states in r²SCAN, and a calculation can end in one that is up to 0.1 eV per atom above the lowest, with another gap and another ranking of the magnetic orders.", "The moments on neptunium are the spins alone, without the orbital moment, which opposes the spin and is usually as large or larger. The real moments on neptunium, and their order, may be quite different, or they may vanish.", "Neptunium has no stable isotope, so this crystal is radioactive.", "r²SCAN+U+rVV10 can choose the wrong magnetic order, or give one to a crystal that really has none."], "caution": "Some of these results are doubtful; see the notes after them.", "values": {"formation_energy_eV_per_atom": -1.961, "energy_above_hull_meV_per_atom": 34, "band_gap_eV": 1.23, "gap_is_direct": false, "least_direct_gap_eV": 1.28, "density_g_per_cm3": 3.34, "volume_Å3_per_atom": 25.77, "magnetic_order": "ferromagnetic", "kind_of_order_is_decided_in_this_method": false, "net_moment_μB_per_formula_unit": 8.0, "formation_energy_with_spin_orbit_eV_per_atom": -1.959, "band_gap_with_spin_orbit_eV": 1.24, "dimensions_of_bonding": 3, "is_polar": false, "nearest_neighbours_Å": {"Mn–Cl": 2.39, "Np–Cl": 2.59, "Na–Cl": 2.68}, "neighbours": {"Na": "6 Cl (2 at 2.68, 2 at 2.77 and 2 at 2.84 Å) [NaCl₆ octahedron, angles 79 to 94°]", "Mn": "6 Cl (2 at 2.39 and 4 at 2.68 Å, the nearest two 180° apart) [MnCl₆ octahedron, uneven bonds, angles 82 to 98°]", "Np": "6 Cl (2 at 2.59 and 4 at 2.63 Å) [NpCl₆ octahedron, angles 84 to 96°]", "Cl1": "1 Mn at 2.39 Å and 2 Na at 2.68 Å", "Cl2": "1 Np at 2.59 Å and 2 Na at 2.77 Å", "Cl3": "1 Np at 2.63 Å, 1 Mn at 2.68 Å and 1 Na at 2.84 Å"}, "shortest_distances_of_other_pairs_Å": {"Na–Na": 3.7, "Mn–Np": 3.98}, "lowest_mixture_of_other_formulas": [{"formula": "Na2NpCl6", "space_group": "P4_2/mnm", "share_of_atoms": 0.75, "formation_energy_eV_per_atom": -2.116, "structure_is_from": "Alexandria"}, {"formula": "MnCl2", "space_group": "R-3m", "share_of_atoms": 0.25, "formation_energy_eV_per_atom": -1.635, "structure_is_from": "the Materials Project"}], "energy_above_that_mixture_meV_per_atom": 34}, "structure": {"cell": {"a": 6.079, "b": 7.965, "c": 6.397, "beta": 93.34}, "sites": [["Na", "2i", 0, 0.2325, 0], ["Mn", "1g", 0.5, 0, 0.5], ["Np", "1h", 0.5, 0.5, 0.5], ["Cl", "2m", 0.2591, 0, 0.1916], ["Cl", "2n", 0.245, 0.5, 0.1618], ["Cl", "4o", 0.2689, 0.2544, 0.6526]], "relaxed_in": "r²SCAN+U+rVV10 (U = 1.7 eV on Mn)", "before_relaxation": {"source": "a calculated one from the Alexandria database", "space_group": "P2/m", "cell": {"a": 6.323, "b": 8.106, "c": 6.531, "beta": 94.95}, "sites": [["Na", "2i", 0, 0.2333, 0], ["Mn", "1g", 0.5, 0, 0.5], ["Np", "1h", 0.5, 0.5, 0.5], ["Cl", "2m", 0.2523, 0, 0.2074], ["Cl", "2n", 0.2337, 0.5, 0.1729], ["Cl", "4o", 0.29, 0.2541, 0.6561]]}}, "notes_on_the_results": {"notes": ["The lowest orders that were compared lie within 1 meV per magnetic atom of each other, so in this method the crystal would order only below about 10 K, if at all, unless other pairs of spins couple more strongly.", "Through its 6 Cl, Na shares edges with 2 Na, and corners with 4 Mn and 4 Np. Through its 6 Cl, Mn shares edges with 2 Np, and corners with 8 Na. Through its 6 Cl, Np shares edges with 2 Mn, and corners with 8 Na.", "The magnetic order is undecided, since the lowest states are too close to rank with confidence.", "The gap depends on the order: in r²SCAN+U+rVV10 and on the same k-points, another state, with opposed spins and no net moment, has a gap that is 0.23 eV wider.", "Occupations of the d shells' natural orbitals, out of 1 for each spin, with U = 1.7 eV on Mn: Mn, majority 1.00 × 4, 0.98 and minority 0.11, 0.06, 0.03 × 2, 0.01.", "The band gap is indirect, from a point near k = (0.37, 0.5, 0.15) to the zone-boundary point k = (0, 0.5, 0). Both edges of the gap belong to the majority spin. The least direct gap within one spin lies at a point near k = (0.3, 0.5, 0.21). r²SCAN puts the filled 5f levels of neptunium too high and the empty ones too low, so the real gap may be much wider than r²SCAN's, as it was by 1.5 to 2 eV in our tests of three dioxides. Here k is in the reciprocal axes of the conventional cell."]}, "run_times": {"relaxation_and_ground_state": ["The learned potential PET-OMat, first guess at the structure, which DFT may not use (12 atoms): 13 s on 4 vCPUs (AMD EPYC).", "r²SCAN+U+rVV10 single point, 5 runs (12 atoms, spin-polarised): from 35 s (24 k-points, light settings) to 71 s (36 k-points) on 4 vCPUs (Intel Xeon), summing to 3.8 min.", "r²SCAN+U+rVV10 single point, 13 runs (spin-polarised): from 14 s (24 atoms, 12 k-points, light settings) to 1.9 min (24 atoms, 63 k-points) on 16 vCPUs, summing to 9.7 min.", "r²SCAN+U+rVV10 relaxation (12 atoms, 36 k-points, spin-polarised, 10 steps): 2.2 min on 16 vCPUs (Intel Xeon).", "r²SCAN+U+rVV10 single point with band energies, 4 runs (12 atoms, spin-polarised): from 53 s (126 k-points, bands at 53 k-points) to 71 s (126 k-points, bands at 94 k-points) on 16 vCPUs, summing to 4.0 min.", "r²SCAN+U+rVV10+SOC single point with band energies (12 atoms, 24 k-points, bands at 20 k-points): 2.3 min on 16 vCPUs (Intel Xeon).", "Together these used 5.2 vCPU-hours."]}}